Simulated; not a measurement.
{"formula": "TlCaHgBr5", "space_group": "C2/c", "property": "orbital make-up of the electronic states", "method": {"name": "r²SCAN+rVV10, with Löwdin's projections of the states", "program": "our DFT code", "known_error": "In our tests on 61 crystals, our DFT code and VASP agreed within 0.05 eV on a centre and 1 point on a share nine times in ten, but another choice of orbitals often changes a share by 10 to 60% of itself, and typically moves a centre by 0.1 eV, or by 0.3 for an early metal's d and 0.7 for a metal's p."}, "notes": ["Our DFT code projects the states on free atoms' orbitals, made orthogonal by Löwdin's method, and our own script averages over energy, so counts and shares are approximate.", "A shell's centre is the mean energy of the middle 80% of its filled states, over all its element's atoms, and its marks are the means around their 10% and 90% points. Its count includes its share of the bonds, so a formally empty shell has one too.", "Energies are from the valence-band top, and states are counted down to −17 eV. A shell may have gaps between its marks, so its centre is a mean and needn't be a level. Weight in a distant band can pull a mark far out, and the centre too.", "The shares of the highest filled and the lowest empty state are means over any states that are degenerate with them. Those within 0.3 eV can differ, since a flatter band nearby can outweigh that state.", "The empty d shell of Ca is projected on for the shares, and not for the counts.", "The d shell of Ca is wide enough to take in part of the neighbours' states, so its weight in the filled states can be too high.", "These states are calculated without spin–orbit coupling, which would split Br 4p, Hg 5d and Tl 6p.", "The remaining notes are on the crystal's structure and ground state.", "Without spin–orbit coupling, the gap in r²SCAN+rVV10 of a halide of Tl or Pb is typically about 10% too narrow."], "caution": "Some of these results are doubtful; see the notes after them.", "values": {"filled_shells": {"Tl 6s": {"electrons_per_atom": 2.0, "centre_eV": -3.11, "lower_mark_eV": -4.2, "upper_mark_eV": -0.2}, "Tl 6p": {"electrons_per_atom": 0.8, "centre_eV": null, "lower_mark_eV": null, "upper_mark_eV": -1.0}, "Hg 5d": {"electrons_per_atom": 10.0, "centre_eV": -5.57, "lower_mark_eV": -5.7, "upper_mark_eV": -4.1}, "Br 4p": {"electrons_per_atom": 5.6, "centre_eV": -1.31, "lower_mark_eV": -3.1, "upper_mark_eV": -0.4}}, "shares_within_0.3_eV_of_the_valence_band_top_percent": {"Br 4p": 78, "Tl 6s": 17, "Hg 5d": 2, "Ca 3d": 1, "the rest": 1}, "shares_within_0.3_eV_of_the_conduction_band_bottom_percent": {"Br 4p": 33, "Ca 3d": 5, "Tl 6p": 4, "Tl 6s": 1, "the rest": 58}, "shares_of_the_highest_filled_state_percent": {"Br 4p": 72, "Tl 6s": 26, "Hg 5d": 1, "the rest": 1}, "shares_of_the_lowest_empty_state_percent": {"Br 4p": 29, "Ca 3d": 7, "Tl 6s": 2, "the rest": 63}}, "structure": {"cell": {"a": 9.318, "b": 12.342, "c": 10.228, "beta": 111.72}, "sites": [["Tl", "4e", 0, 0.3496, 0.25], ["Ca", "4a", 0, 0, 0], ["Hg", "4e", 0, 0.6749, 0.25], ["Br", "4e", 0, 0.0905, 0.25], ["Br", "8f", 0.1323, 0.2099, 0.6088], ["Br", "8f", 0.1859, 0.4358, 0.9689]], "relaxed_in": "r²SCAN+rVV10", "starting_structure": "a calculated one from the Alexandria database"}, "ground_state": {"method": "r²SCAN+rVV10", "program": "our DFT code", "energy_above_hull_meV_per_atom": 52, "magnetic_order": "none"}, "notes_on_the_results": {"notes": ["Part of Tl 6p lies far down, among the s bands, which pull its lower mark down to −13.8 eV, and can pull its centre too, which comes out at −3.89 eV, so neither is given as a value.", "The rest of the states lies in shells that aren't named, such as most elements' outer s, or in no orbital, as between the atoms. At the conduction-band bottom it is so large that the named shells are a poor description. Most metals' empty p shells aren't projected on, so their neighbours' counts and shares take in part of that weight."]}, "run_times": {"this_property": ["Our DFT code, r²SCAN+rVV10 single point with density of states, 2 runs (16 atoms, 48 k-points, 384-point k-mesh for the density of states): 43 to 48 s each on 16 vCPUs (Intel Xeon).", "Of these, the runs added for the analysis of the shells (methods run: r²SCAN+rVV10) used 11 vCPU-minutes.", "Of these, the runs added for the analysis of the band edges (methods run: r²SCAN+rVV10) used 13 vCPU-minutes.", "A calculation may also rest on runs that weren't added for it."]}}